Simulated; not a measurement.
{"step": "CH3NCH2* → CH3NCH* + H*", "face": "ZrSi₂(021)", "about": "Part of a network of reactions for the thermal atomic layer deposition of ZrSi2 on itself. The slab was cut from the crystal at rev-vdW-DF2's lattice (a = 3.698, b = 14.789, c = 3.674 Å), and is 8.9 Å thick, with its lowest 56% of atoms held and Si outermost. In rev-vdW-DF2 it had the lowest surface energy, by only 2.8%, of 36 endings of 9 low-index faces that aren't polar, each in its smallest cell, at chemical potentials midway between those of the film's equilibria with its two neighbouring solids. In rev-vdW-DF2's tests of this slab with Cl, CO and an adatom, a finer k-mesh than the energies' moved an energy of adsorption by up to 0.02 eV (1.3%), a wider cell (where the site was the same) by 0.03 eV (2.3%), and more held layers by 0.10 eV (7.1%), where the percentages are of those energies' mean size. By rev-vdW-DF2's static energies this ending would take up more Si even at the film's Si-poor limit, so a lone fragment here binds to a face that would probably be partly covered.", "method": "Plane-wave PAW DFT in our DFT code. rev-vdW-DF2 made the structures and vibrations, from starts that learned potentials proposed, and r²SCAN+rVV10, optB88-vdW and RPBE are single points on those structures. optB88-vdW is close kin to rev-vdW-DF2, so their agreement shows little, and RPBE has no dispersion, so it binds large fragments too weakly. A star marks what is adsorbed. Each fragment is alone in its cell on a clean face, where a film that grows is crowded and rough. Energies are electronic, with no zero-point energy unless they say so. The slab is Zr18Si36, with its lowest 30 atoms held, in a cell of 0.92 nm² by 25 Å, with a dipole correction. Its k-mesh is 2×2 shifted for structures and 3×3 for energies, which are extrapolated from a Gaussian smearing of 0.2 eV. Each energy had a search for lower electronic states. rev-vdW-DF2's also tested for a magnet, and the other methods have spin only where it found one. Wavenumbers are with the slab held still, so by the reduced mass the stretch of a bond to one of its atoms is too low, by up to about half where that atom is much the lighter. Reactants and products are each at their lowest found, and apart, from runs that aren't among those timed here. Free molecules and solids were relaxed in rev-vdW-DF2 too, in cells and meshes of their own, and each method has one cutoff for them and the slab. Atoms count as bonded within 1.22 times the sum of their covalent radii plus 0.1 Å, and hollows of different stacking aren't told apart.", "search": "The learned potential PET-MAD began 18 scans and 40 guesses with the bonds half made, and refined the lowest, which it also tried at 24 other places. Another learned potential climbed from 32 copies of the lowest tops. DFT tried 3 of the lowest paths, and a lower one may exist. Moves between sites and conformers are taken to be faster than the step. One calculator jumped between all these structures, which is the likely cause of any warning on its trajectory's energy.", "known_errors": ["Against 15 barriers of small molecules on Ru, Rh, Ir and NiAl, derived from measurements (three are those of functionals that match molecular beams, one of them RPBE), the mean absolute error was 0.41 eV (46% of the mean size) in rev-vdW-DF2, 0.50 (55%) in r²SCAN+rVV10, 0.35 (39%) in optB88-vdW and 0.16 (18%) in RPBE. On average rev-vdW-DF2 put the 7 from the gas 0.56 eV (77%) too low, the 5 splittings on the surface 0.29 eV (31%) too low and the 3 recombinations 0.28 eV (22%) too high. In rev-vdW-DF2, 29 differences between them of over 0.2 eV (0.87 on average) were 58% off, and 86% had the right sign. So rev-vdW-DF2 missed our pass mark (0.2 eV and 25%, with differences under 50% off and 85% right in sign). RPBE met it. Trends between faces are barely tested. No measured case had a halogen, a precursor or a large ligand, or was on Mo or a silicide.", "A random 162 steps were searched again on PET-MAD alone, about three times as hard and from another seed. In rev-vdW-DF2 its top was over 0.1 eV lower (about 14% of a typical barrier) in 24, and that much higher in 11. Only 10 of the lower ones were converged saddles that lead to the products, and those were at most 0.5 eV lower.", "As a test of the program alone, VASP made r²SCAN+rVV10 single points on the same structures for 1099 steps of smaller fragments without spin. Its barriers differed from our DFT code's by a mean 0.004 eV (0.6% of their mean size), and by at most 0.03."], "outcome": "The top is a saddle that was converged on DFT's forces, with a negative curvature along its mode. DFT relaxations from its two sides gave the structures before and after it. Those could stop at 0.05 eV/Å, so either may be a shelf and no true minimum.", "top_above_the_reactants_eV": {"rev-vdW-DF2": 0.74, "r²SCAN+rVV10": 0.88, "optB88-vdW": 0.82, "RPBE": 0.88, "range": "0.14 eV, 17% of their mean size (0.14 eV without RPBE)"}, "top_above_the_free_molecule_eV": {"rev-vdW-DF2": -1.05, "r²SCAN+rVV10": -1.1, "optB88-vdW": -0.95, "RPBE": 0.06, "range": "1.16 eV, 147% of their mean size (0.15 eV without RPBE)", "signs": "differ, but only by RPBE's"}, "reaction_energy_eV": {"rev-vdW-DF2": -0.29, "r²SCAN+rVV10": -0.29, "optB88-vdW": -0.3, "RPBE": -0.37, "range": "0.08 eV, 26% of their mean size (0.01 eV without RPBE)", "signs": "agree"}, "rates": {"about": "By transition-state theory, at kT/h over the highest in free energy of the top and the two sides, with no tunnelling, diffusion or count of equivalent paths. Where two fragments meet, a constant is per site, and is to be multiplied by both coverages. The adsorbate's atoms vibrate harmonically on a rigid slab, with imaginary modes and those under 50 cm⁻¹ raised to that, which understates the entropy of what is loosely bound.", "°C": [200, 300, 400], "forward": {"rev-vdW-DF2_zero_point_change_to_the_top_eV": -0.18, "rev-vdW-DF2_prefactor_over_the_top_at_300_°C_per_s": "1.3e+13", "log10_rate_constant_per_s": {"rev-vdW-DF2": [7.1, 8.2, 9.0], "r²SCAN+rVV10": [5.6, 7.0, 8.0], "optB88-vdW": [6.2, 7.5, 8.4], "RPBE": [5.7, 7.0, 8.0], "range": [1.5, 1.2, 1.0], "range_without_RPBE": [1.5, 1.2, 1.0]}}, "backward": {"rev-vdW-DF2_zero_point_change_to_the_top_eV": -0.06, "rev-vdW-DF2_prefactor_over_the_top_at_300_°C_per_s": "2.1e+12", "log10_rate_constant_per_s": {"rev-vdW-DF2": [2.0, 3.8, 5.1], "r²SCAN+rVV10": [0.4, 2.5, 4.0], "optB88-vdW": [1.0, 3.0, 4.4], "RPBE": [-0.4, 1.9, 3.4], "range": [2.4, 1.9, 1.7], "range_without_RPBE": [1.6, 1.3, 1.1]}}, "from_the_gas": {"about": "Of an ideal gas that is trapped at every collision, and then either leaves or takes this step, on 15 sites a nm².", "collisions_per_site_and_s_at_10_Pa": [12000.0, 11000.0, 10000.0], "log10_chance_per_collision": {"rev-vdW-DF2": [0.0, 0.0, 0.0], "r²SCAN+rVV10": [0.0, 0.0, 0.0], "optB88-vdW": [0.0, 0.0, 0.0], "RPBE": [-4.7, -4.7, -4.6], "range": [4.7, 4.7, 4.6], "range_without_RPBE": [0.0, 0.0, 0.0]}}}, "in_rev-vdW-DF2": {"apart": {"CH3NCH2*": "C to 1 Si; N to 1 Si and 1 Zr", "CH3NCH*": "C to 1 Si; N to 1 Zr", "H*": "H to 1 Si and 1 Zr"}, "along_the_path": {"before": {"eV_against_the_top_on_the_structures_mesh": -0.65, "parting_C1–H2_Å": 1.1, "bonded": "C to 1 Zr; N to 1 Si and 1 Zr"}, "top": {"eV_against_the_top_on_the_structures_mesh": 0.0, "parting_C1–H2_Å": 1.59, "bonded": "C to 2 Zr; H to 1 Si and 1 Zr; N to 1 Si and 1 Zr"}, "after": {"eV_against_the_top_on_the_structures_mesh": -0.36, "parting_C1–H2_Å": 2.61, "bonded": "C to 1 Si and 2 Zr; H to 1 Si and 1 Zr; N to 1 Si and 1 Zr"}}, "at_the_top": {"bonds_to_the_slab_Å": {"C1–Zr(s)": [2.48, 2.5], "H2–Si(s)": [1.75], "H2–Zr(s)": [2.13], "N4–Si(s)": [1.87], "N4–Zr(s)": [2.35]}, "own_bonds_Å": {"C1–H3": 1.1, "C1–N4": 1.42, "N4–C5": 1.48, "C5–H6": 1.1, "C5–H7": 1.1, "C5–H8": 1.1}, "bader_charge_e": -1.38, "bader_charges_e": {"C1": -0.13, "H2": -0.28, "H3": 0.04, "N4": -1.4, "C5": 0.3, "H6": 0.03, "H7": 0.02, "H8": 0.03}, "work_function_eV": {"clean": 4.95, "with_it": 4.12}, "d_band_centre_of_the_bonded_atoms_when_clean_eV": 1.31, "largest_move_of_a_slab_atom_Å": 0.23, "wavenumbers_cm-1": "923i 119 160 187 277 294 368 446 585 763 870 1025 1069 1095 1124 1160 1251 1399 1429 1435 2923 2946 2997 3014", "structure_Å": "C1 0.00 0.00 0.63; H2 0.11 -1.57 0.44; H3 -0.48 0.07 1.62; N4 1.33 0.49 0.71; C5 1.74 1.10 1.99; H6 2.65 1.70 1.83; H7 1.96 0.31 2.72; H8 0.95 1.76 2.37; Zr(s) -1.42 -1.24 -1.01; Zr(s) 0.44 1.71 -1.10; Si(s) 0.78 -2.86 -0.55; Si(s) 2.67 0.12 -0.54"}}, "notes": ["No barrier was sought between the gas and its adsorbed state."], "run_times": ["a search for a fragment's poses with the learned potential PET-MAD (62 atoms): 298 s on 16 vCPUs (Intel Xeon).", "a search for a step's saddles with the learned potential PET-MAD (62 atoms): 611 s on 16 vCPUs (Intel Xeon).", "rev-vdW-DF2 search for a saddle and its ends in our DFT code, with the learned potential PET-MAD choosing the steps (62 atoms): 520 s on 16 vCPUs (AMD EPYC).", "rev-vdW-DF2 relaxation of a slab in our DFT code (54 atoms): 18 s on 16 vCPUs (AMD EPYC).", "rev-vdW-DF2 single point on a slab in our DFT code, with a search for lower electronic states, 3 runs (54 to 62 atoms): 11 to 232 s each on 16 vCPUs (AMD EPYC, Intel Xeon).", "r²SCAN+rVV10 single point on a slab in our DFT code, with a search for lower electronic states, 2 runs (54 to 62 atoms): 105 to 184 s each on 16 vCPUs (Intel Xeon).", "optB88-vdW single point on a slab in our DFT code, with a search for lower electronic states, 2 runs (54 to 62 atoms): 50 to 61 s each on 16 vCPUs (Intel Xeon).", "RPBE single point on a slab in our DFT code, with a search for lower electronic states, 2 runs (54 to 62 atoms): 16 to 54 s each on 16 vCPUs (AMD EPYC, Intel Xeon).", "searches for saddles and their ends with a learned potential, and not DFT (62 atoms): 23 s on one shared H100.", "rev-vdW-DF2 force constants of an adsorbate by finite differences in our DFT code, 2 runs (62 atoms): 315 to 323 s each on 16 vCPUs (AMD EPYC)."]}